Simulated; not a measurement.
{"formula": "K3Ag3As2", "space_group": "R-3m", "property": "effective masses", "method": {"name": "r²SCAN+rVV10 without spin–orbit coupling or phonons, as the bare bands' conductivity masses, averaged over each edge's carriers at 300 K", "program": "The DFT code and BoltzTraP2 26.3.1", "known_error": "In our tests against HSE06 with spin–orbit coupling, r²SCAN's mean masses were 8% off for the electrons of 12 semiconductors and 13% off for the holes of nine, which were mostly too light."}, "notes": ["A carrier's mass is the harmonic mean over directions.", "The distance to the next band is the least at one k-point, among the states within 0.1 eV of the edge.", "Spin–orbit coupling splits a degenerate valence top, and can make the holes' density-of-states mass lighter.", "Coordinates of k are in the reciprocal axes of the conventional cell.", "The remaining notes are on the crystal's structure and ground state.", "The gap in r²SCAN+rVV10 is typically 20 to 30% too narrow, by our tests."], "values": {"electron_mass_mₑ": 0.29, "electron_masses_by_direction_mₑ": {"in the ab plane": 0.2, "along c": 2.2}, "electron_density_of_states_mass_mₑ": 0.42, "effective_density_of_conduction_states_at_300_K_per_cm3": 6.9e+18, "conduction_bottom_at": "zone-boundary point k = (0, 0, 1.5)", "distance_to_the_next_conduction_band_eV": 0.95, "hole_mass_mₑ": 0.9, "hole_masses_by_direction_mₑ": {"in the ab plane": 0.74, "along c": 1.6}, "hole_density_of_states_mass_mₑ": 1.4, "effective_density_of_valence_states_at_300_K_per_cm3": 4.4e+19, "valence_top_at": "zone-boundary point k = (0, 0, 1.5)", "distance_to_the_next_valence_band_eV": 0.0}, "structure": {"cell": {"a": 5.909, "c": 21.313}, "sites": [["K", "3a", 0, 0, 0], ["K", "6c", 0, 0, 0.4089], ["Ag", "9d", 0.5, 0, 0.5], ["As", "6c", 0, 0, 0.2557]], "relaxed_in": "r²SCAN+rVV10", "starting_structure": "a measured one from the Crystallography Open Database"}, "ground_state": {"method": "r²SCAN+rVV10", "program": "dft", "energy_above_hull_meV_per_atom": 0, "magnetic_order": "none"}, "notes_on_the_results": {"notes": ["Two bands meet at the valence top."]}, "run_times": {"this_property": ["r²SCAN+rVV10 single point with band energies (8 atoms, 50 k-points, bands at 32 k-points): 6 s on 4 vCPUs (AMD EPYC).", "r²SCAN+rVV10 single point with band energies, 5 runs (8 atoms, 50 k-points): from 7 s (bands at 109 k-points) to 13 s (bands at 253 k-points) on 16 vCPUs (AMD EPYC), summing to 49 s.", "BoltzTraP2, band interpolation and Boltzmann transport (8 atoms, 3 bands, 524 irreducible k-points): 14 s on 4 vCPUs (Intel Xeon).", "Together these used 14 vCPU-minutes."]}}